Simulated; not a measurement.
{"formula": "Na7Co2O6", "space_group": "C2/c", "property": "relaxed structure and ground state", "method": {"name": "vdW-DF2", "program": "VASP 6.6.1", "in_general": "The crystal is relaxed with density functional theory in VASP, a plane-wave PAW code, using vdW-DF2, a nonlocal van der Waals functional, with spin. DFT starts from a learned potential's guess (PET-MAD or PET-OMat) where that lies near the starting structure, and from the starting structure too where the guess goes far. A few collinear magnetic orders are tried wherever a moment survives, and the relaxation keeps the starting symmetry unless such an order lowers it. All this is at 0 K, for perfectly ordered crystals, without zero-point energy, spin–orbit coupling or a Hubbard U. VASP gives the energies, forces and stresses, and our own optimiser moves the atoms and the cell, with the stress corrected for the finite cutoff.", "caveats": ["This functional's exchange is a GGA's, which makes a magnetic insulator's gap far too narrow, or closes it. In our test rev-vdW-DF2 gave NiCl₂ 1.0 eV, where HSE06 gave 4.2.", "The ground state's runs didn't search the filling of the open d or f shell, so a state of lower energy, perhaps with a gap, may have been missed."]}, "notes": ["This functional's exchange is a GGA's, which makes a magnetic insulator's gap far too narrow, or closes it. In our test rev-vdW-DF2 gave NiCl₂ 1.0 eV, where HSE06 gave 4.2."], "values": {"volume_Å3_per_atom": 14.83, "density_g_per_cm3": 2.8, "formation_energy_eV_per_atom": -1.596, "band_gap_eV": 0.0, "magnetic_order": "antiferromagnetic", "net_spin_moment_μB_per_formula_unit": 0.0, "largest_atomic_spin_moment_μB": 2.36}, "structure": {"cell": {"a": 14.787, "b": 5.812, "c": 10.729, "beta": 105.21}, "sites": [["Na", "4e", 0, 0.0709, 0.25], ["Na", "8f", 0.06, 0.3652, 0.6518], ["Na", "8f", 0.1679, 0.4045, 0.4057], ["Na", "8f", 0.2246, 0.0388, 0.8054], ["Co", "8f", 0.1246, 0.1149, 0.0387], ["O", "8f", 0.0956, 0.2328, 0.8751], ["O", "8f", 0.1208, 0.2698, 0.1901], ["O", "8f", 0.1746, 0.1765, 0.5843]], "relaxed_in": "vdW-DF2", "starting_structure": "a measured one from the Crystallography Open Database", "before_relaxation": {"space_group": "C2/c", "cell": {"a": 14.603, "b": 5.813, "c": 10.586, "beta": 104.97}, "sites": [["Na", "4e", 0, 0.0718, 0.25], ["Na", "8f", 0.0603, 0.3633, 0.6507], ["Na", "8f", 0.167, 0.4054, 0.4053], ["Na", "8f", 0.2239, 0.0334, 0.806], ["Co", "8f", 0.1238, 0.1159, 0.039], ["O", "8f", 0.0958, 0.2322, 0.8764], ["O", "8f", 0.1205, 0.2742, 0.1872], ["O", "8f", 0.1733, 0.1696, 0.5803]]}}, "measured": ["Measured at an unlisted temperature: a = 14.603 Å, b = 5.813 Å, c = 10.586 Å and β = 104.97° (Sofin et al., Solid State Sciences 6, 1163, 2004; COD 1534980). The relaxed volume is 2.5% larger. In the measured cell, the relaxed fractional coordinates put every atom within 0.06 Å of its measured place."], "notes_on_the_results": {"notes": ["Relaxed Na₇Co₂O₆: space group C2/c, 30 atoms in the primitive cell, 14.83 Å³ per atom, 2.80 g/cm³", "Neighbours: Na1 has 4 O (2 at 2.35 and 2 at 2.43 Å) [NaO₄, with angles of 87, 98, 121 and 125°]. Na2 and Na3 have 4 O at 2.29 to 2.44 Å [NaO₄, with angles of 88 to 130°]. Na4 has 5 O at 2.43 to 2.67 Å [distorted NaO₅ square pyramid]. Co has 3 O (1 at 1.83, 1 at 1.86 and 1 at 1.87 Å) [CoO₃ trigonal plane]. O1, O2 and O3 have 1 Co at 1.83 to 1.87 Å and 5 Na at 2.29 to 2.67 Å. The shortest Na–Na distance is 2.97 Å, Na–Co 2.99 Å and Co–Co 3.80 Å.", "Formation energy: −1.596 eV per atom, from bcc Na (space group Im-3m), ferromagnetic hcp Co (space group P6_3/mmc) and O₂ molecules.", "Magnetism: antiferromagnetic, with no net moment. Spins are opposed in all of the Co–Co pairs at 3.80 Å and in all at 4.30 Å. The spins form alternating (010) layers, 1.3 to 1.6 Å apart. The moments within atomic spheres, whose radii are about 0.4 of each atom's shortest bond and so grow with it, are Co ±2.36, O1 ±0.25, O2 ±0.25, O3 ±0.26 μB.", "This is the lowest state found from ten collinear starts. On the structure relaxed from parallel spins, rougher runs with fewer k-points give the states these energies in meV per Co, by the share of Co–Co pairs that are opposed: this order (all at 3.80 Å, all at 4.30 Å and all at 5.53 Å), −7.7; all at 3.80 Å, none at 4.30 Å and none at 5.53 Å, −5.0; none at 3.80 Å, all at 4.30 Å and all at 5.53 Å, −3.8; all at 3.80 Å, none at 4.30 Å and all at 5.53 Å, −1.3; parallel, 0. With the full k-points, and relaxed only where that promised a gain, this state lies 7.7 meV per Co below parallel spins. Relaxing this order promised next to no gain, so its structure is the one to which the parallel start relaxed. The list leaves out further states, from −0.5 up.", "Band gap (vdW-DF2): none, or under 0.05 eV. Its Fermi level lies less than 0.1 eV above a gap of about 0.5 eV, with 2 electrons between them for every 30 atoms, and less than 0.1 eV below a gap of about 0.4 eV, with 2 holes between them for every 30 atoms. The density of states at the Fermi level, averaged over about 0.1 eV, is 0.65 per eV per atom."]}, "run_times": {"this_calculation": ["The learned potential PET-OMat, first guess at the structure, which DFT may not use (30 atoms): 11 s on 4 vCPUs (AMD EPYC).", "VASP, vdW-DF2 single point, 13 runs: from 3.2 min (30 atoms, 60 k-points, light settings) to 19 min (60 atoms, 30 k-points, spin-polarised, light settings) on 32 vCPUs, summing to 2.2 h.", "The learned potential PET-OMat, finite-difference Hessian to precondition DFT's relaxation (30 atoms): 10 s on 4 vCPUs (Intel Xeon).", "VASP, vdW-DF2 relaxation (30 atoms, 50 k-points, spin-polarised, 6 steps): 36 min on 32 vCPUs (AMD EPYC).", "VASP, vdW-DF2 single point with band energies (30 atoms, 120 k-points, bands at 91 k-points, spin-polarised): 37 min on 32 vCPUs (AMD EPYC).", "Together these used 108 vCPU-hours."]}}